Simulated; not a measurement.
{"material": "amorphous SiO₂/largely crystalline HfO₂ with an oxide layer of 75% Ga and 25% Te", "family": "dipole layers between amorphous silica and largely crystalline hafnia", "design": {"dopant": "Te", "codopant": "Ga", "share": 75}, "added_cations_1e14_per_cm2": {"Ga": 5.44, "Te": 1.81}, "method": "Learned potentials made this structure. NEP89 quenched the two films, and PET-MAD relaxed them, and then, with every mass set to 25 u, melted the middle of the stack at 5000 K, held it at 3200 K for 4.5 ps, cooled it to 1400 K in 9 ps and then to 100 K, and relaxed it. r²SCAN at 500 eV (PAW, Γ point, dipole correction) then relaxed it for up to 12 steps, towards 0.12 eV/Å. Atoms tagged 0 stayed where the potentials put them, and those tagged 2 moved as one body. The undoped stacks' and crystalline oxides' values were calculated beforehand in the DFT code, with the same PAW files. A threshold shift is the vacuum step of a blank, which is the same stack with a layer of HfO₂, less this stack's.", "check_against_measurements": "This method missed its check: for six elements, differences between mean shifts were 0.32 V off, where 0.25 was allowed and predicting no change gives 0.44. That supports a large change's direction, and not its size. The other quantities are unchecked. No measured shift was compared for Ga. No measured shift was compared for Te.", "limits": "There is no silicon channel, gate metal or fixed charge, and the layer was put at the interface by hand. The potentials have no explicit long-range electrostatics. PET-MAD's energies favour large dipoles more than r²SCAN's do, so it probably exaggerates differences between layers. The slab's free faces can set its gap. The melt's height is fixed by an assumed volume for each oxide, which the added thickness mostly repeats.", "note": "This is one small glass. Its step scatters from glass to glass by 0.6 to 1.2 V, depending on the layer, so only the mean of many is a prediction. A state's shares are as the DFT code divides it among the atoms, and another division would give other shares.", "zero_of_the_shifts": "The blank only adds HfO₂ to HfO₂, which should shift nothing, yet its vacuum step lies 0.26 ± 0.05 V from that of the stack with no layer, for an unknown cause. So the zero of these shifts is unsure by about that much, and those from the blank were mostly more negative than the measured ones. This layer's mean shift is negative from the blank and positive from the stack with no layer, so the calculation doesn't show which way it moves a threshold.", "threshold_shift_of_all_cells_V": {"mean": -0.071, "standard_error": 0.067, "cells": 128, "mean_from_the_stack_with_no_layer": 0.193}, "r2SCAN": {"vacuum_step_hafnia_less_silica_eV": -1.085, "slab_gap_eV": 3.237, "highest_filled_state_shares": {"Si": 0.0, "O": 0.71, "Hf": 0.03, "Ga": 0.02, "Te": 0.23}, "lowest_empty_state_shares": {"Si": 0.4, "O": 0.57, "Hf": 0.01, "Ga": 0.02, "Te": 0.0}, "threshold_shift_V": -0.768, "largest_force_left_eV_per_angstrom": 0.189, "dopants": {"Ga": {"effective_coordination_number": 3.93, "oxygen_bond_angstrom": 1.868, "share_of_its_oxygens_on_Si": 0.4, "share_of_its_oxygens_on_Hf": 0.55}, "Te": {"effective_coordination_number": 3.64, "oxygen_bond_angstrom": 1.975, "share_of_its_oxygens_on_Si": 0.12, "share_of_its_oxygens_on_Hf": 0.75}}, "Si_O_Si_bridges": 43, "oxygens_on_one_Si": 9, "O_O_bonds": 0}, "structure_from_the_learned_potentials": {"cell_angstrom": [10.5, 10.5, 29.0], "elements": "Si Si Si O O O O O Si O O O O O O O O O Si O Si O O O Si O O O O O Si O Si O O Si Si O Si Si Si O O O Si O O O Si O O Si O Si Si O O O O O O O O Si O O O Si Si O Si Si Hf O O Hf Hf O Hf O O O O O O Hf O Hf O Hf Hf O O Hf Hf O O O O Hf O O Hf O O O O Hf Hf Hf O Hf O O O O O Hf O O O O O Hf O Hf Hf O Hf O O O Hf O Hf O O O O O Hf O O O Ga O O Ga O O Ga Ga Ga O O O O Te O O O Ga Te O O", "tags": "101000110010010110110100101010110101100011110110011011010001100101011000122122212221121222221212122211121121112211112121112121221111222221211121111111111111111111111", "positions_angstrom": [[7.658, 7.78, 12.478], [5.356, 6.507, 5.908], [5.653, 1.43, 9.176], [4.18, 5.397, 5.747], [1.628, 4.806, 5.676], [1.114, 8.47, 7.842], [3.599, 1.185, 12.397], [4.923, 5.765, 14.337], [8.049, 5.33, 6.12], [6.78, 2.412, 8.573], [6.441, 1.839, 12.96], [6.089, 2.103, 6.056], [2.906, 4.525, 7.972], [2.144, 3.334, 11.928], [0.042, 10.028, 6.044], [1.059, 0.763, 12.077], [5.416, 4.148, 12.308], [6.75, 5.894, 5.315], [2.897, 5.578, 9.21], [9.016, 6.968, 12.679], [1.043, 8.726, 6.25], [5.483, 8.031, 9.798], [2.514, 9.02, 5.691], [9.442, 9.755, 8.376], [0.647, 1.86, 9.429], [4.476, 9.098, 7.594], [2.778, 9.271, 12.164], [7.927, 3.803, 6.629], [1.056, 6.843, 18.151], [8.487, 1.21, 6.825], [9.028, 3.818, 10.722], [2.107, 1.703, 9.982], [0.017, 8.71, 9.0], [7.576, 3.241, 11.062], [3.513, 2.834, 6.035], [4.078, 10.128, 12.691], [6.149, 2.828, 11.716], [0.571, 7.324, 5.59], [4.574, 1.642, 6.408], [4.758, 7.742, 8.428], [2.291, 1.76, 11.686], [0.397, 8.863, 13.154], [6.354, 10.495, 9.464], [5.3, 9.795, 11.71], [0.358, 5.767, 6.029], [9.949, 2.534, 10.136], [0.682, 9.303, 10.394], [5.62, 6.753, 7.491], [9.351, 6.058, 8.555], [1.552, 5.439, 10.188], [8.897, 4.846, 9.494], [4.083, 9.208, 6.014], [3.821, 5.046, 10.468], [2.496, 4.884, 11.486], [9.804, 0.37, 7.248], [9.704, 7.381, 9.372], [4.896, 7.964, 5.289], [0.142, 5.61, 7.65], [4.504, 1.344, 8.012], [5.22, 2.156, 10.551], [2.474, 5.709, 12.832], [0.369, 1.413, 7.952], [4.37, 0.25, 5.59], [6.041, 5.354, 13.196], [9.456, 5.36, 5.294], [9.839, 4.404, 11.932], [3.315, 7.041, 8.595], [1.177, 9.583, 11.978], [6.225, 9.269, 10.524], [8.207, 6.273, 7.441], [3.06, 4.377, 6.348], [7.349, 2.369, 7.037], [7.401, 2.247, 14.604], [9.829, 5.269, 23.655], [6.332, 8.076, 23.71], [8.2, 10.497, 19.528], [1.082, 9.227, 23.279], [9.831, 0.019, 23.656], [8.08, 3.977, 23.284], [7.502, 0.357, 15.327], [1.081, 7.758, 21.888], [1.079, 5.233, 21.697], [2.83, 5.27, 23.65], [2.841, 6.489, 20.02], [6.365, 0.825, 19.937], [2.831, 1.394, 22.18], [4.401, 6.505, 17.939], [8.083, 9.226, 23.283], [6.328, 2.827, 23.711], [6.33, 1.39, 22.186], [1.08, 3.978, 23.278], [8.078, 2.506, 21.897], [2.762, 3.973, 19.5], [2.832, 6.644, 22.18], [8.19, 5.059, 19.534], [4.589, 10.483, 21.698], [8.802, 0.693, 17.743], [2.832, 8.08, 23.706], [4.586, 5.234, 21.699], [4.581, 3.977, 23.281], [2.636, 9.239, 19.689], [8.1, 6.332, 17.923], [2.845, 2.902, 17.588], [8.081, 7.756, 21.894], [3.955, 1.26, 17.917], [7.399, 4.708, 13.905], [8.08, 5.23, 21.7], [1.15, 0.083, 19.632], [9.653, 7.676, 18.226], [2.864, 7.931, 18.224], [4.583, 7.758, 21.892], [9.828, 1.391, 22.183], [10.135, 9.266, 19.336], [9.814, 1.274, 20.044], [2.363, 2.075, 15.817], [6.297, 6.052, 19.897], [8.08, 10.481, 21.701], [6.276, 7.576, 17.983], [6.33, 5.268, 23.657], [1.104, 1.337, 18.026], [7.416, 8.763, 13.688], [9.763, 6.461, 19.992], [1.079, 10.483, 21.696], [9.797, 2.62, 18.227], [9.834, 8.079, 23.706], [4.437, 0.176, 19.471], [4.584, 9.227, 23.281], [1.078, 2.506, 21.889], [1.07, 5.15, 19.449], [6.206, 8.265, 16.226], [7.743, 8.721, 18.785], [3.382, 4.646, 15.986], [6.332, 6.641, 22.184], [4.581, 2.508, 21.891], [9.83, 6.642, 22.182], [6.331, 0.017, 23.659], [2.832, 0.02, 23.649], [5.852, 3.09, 15.587], [2.829, 2.83, 23.704], [9.698, 8.467, 16.292], [4.37, 5.211, 19.564], [2.795, 1.232, 20.18], [9.831, 2.829, 23.708], [4.889, 8.892, 18.661], [1.779, 0.481, 16.413], [7.612, 8.676, 11.089], [9.122, 2.404, 13.589], [0.689, 8.546, 14.961], [9.967, 3.967, 19.819], [7.968, 3.477, 18.41], [9.123, 5.319, 13.337], [6.233, 9.422, 14.839], [2.944, 5.966, 14.561], [2.017, 7.314, 15.307], [4.581, 9.907, 14.197], [4.778, 3.878, 18.0], [0.32, 0.012, 15.334], [0.129, 2.948, 14.62], [0.913, 3.91, 17.756], [6.439, 6.656, 12.343], [9.451, 2.579, 16.097], [9.122, 10.306, 16.137], [5.304, 4.739, 16.296], [2.214, 9.354, 17.032], [10.296, 4.826, 14.667]]}, "structure_after_r2SCAN": {"cell_angstrom": [10.5, 10.5, 29.0], "elements": "Si Si Si O O O O O Si O O O O O O O O O Si O Si O O O Si O O O O O Si O Si O O Si Si O Si Si Si O O O Si O O O Si O O Si O Si Si O O O O O O O O Si O O O Si Si O Si Si Hf O O Hf Hf O Hf O O O O O O Hf O Hf O Hf Hf O O Hf Hf O O O O Hf O O Hf O O O O Hf Hf Hf O Hf O O O O O Hf O O O O O Hf O Hf Hf O Hf O O O Hf O Hf O O O O O Hf O O O Ga O O Ga O O Ga Ga Ga O O O O Te O O O Ga Te O O", "tags": "101000110010010110110100101010110101100011110110011011010001100101011000122122212221121222221212122211121121112211112121112121221111222221211121111111111111111111111", "positions_angstrom": [[7.626, 7.939, 12.556], [5.356, 6.507, 5.908], [5.631, 1.474, 9.186], [4.18, 5.397, 5.747], [1.628, 4.806, 5.676], [1.114, 8.47, 7.842], [3.517, 1.3, 12.306], [4.774, 5.802, 14.341], [8.049, 5.33, 6.12], [6.78, 2.412, 8.573], [6.192, 2.034, 12.973], [6.089, 2.103, 6.056], [2.906, 4.525, 7.972], [2.054, 3.457, 11.942], [0.042, 10.028, 6.044], [0.981, 0.858, 11.983], [5.401, 4.372, 12.203], [6.75, 5.894, 5.315], [2.851, 5.594, 9.198], [8.962, 7.101, 12.783], [1.043, 8.726, 6.25], [5.492, 8.056, 9.79], [2.514, 9.02, 5.691], [9.442, 9.755, 8.376], [0.6, 1.976, 9.397], [4.476, 9.098, 7.594], [2.723, 9.374, 12.062], [7.927, 3.803, 6.629], [0.579, 7.291, 17.966], [8.487, 1.21, 6.825], [8.945, 3.863, 10.711], [2.066, 1.875, 9.947], [0.017, 8.71, 9.0], [7.495, 3.293, 11.032], [3.513, 2.834, 6.035], [3.992, 10.252, 12.604], [6.046, 2.975, 11.681], [0.571, 7.324, 5.59], [4.574, 1.642, 6.408], [4.758, 7.742, 8.428], [2.201, 1.892, 11.641], [0.432, 9.051, 13.256], [6.328, 10.544, 9.484], [5.236, 9.856, 11.681], [0.358, 5.767, 6.029], [9.876, 2.593, 10.11], [0.625, 9.303, 10.414], [5.62, 6.753, 7.491], [9.351, 6.058, 8.555], [1.474, 5.505, 10.139], [8.834, 4.852, 9.45], [4.083, 9.208, 6.014], [3.733, 5.103, 10.489], [2.384, 4.998, 11.478], [9.804, 0.37, 7.248], [9.699, 7.383, 9.365], [4.896, 7.964, 5.289], [0.142, 5.61, 7.65], [4.504, 1.344, 8.012], [5.15, 2.269, 10.504], [2.354, 5.885, 12.795], [0.369, 1.413, 7.952], [4.37, 0.25, 5.59], [5.951, 5.504, 13.22], [9.456, 5.36, 5.294], [9.742, 4.542, 11.88], [3.315, 7.041, 8.595], [1.123, 9.68, 11.964], [6.196, 9.313, 10.529], [8.207, 6.273, 7.441], [3.06, 4.377, 6.348], [7.349, 2.369, 7.037], [7.218, 2.522, 14.578], [9.33, 5.725, 23.443], [5.834, 8.532, 23.498], [7.693, 10.955, 19.313], [0.584, 9.683, 23.067], [9.332, 0.474, 23.444], [7.581, 4.432, 23.072], [7.207, 0.614, 15.266], [0.582, 8.213, 21.677], [0.58, 5.688, 21.485], [2.331, 5.725, 23.439], [2.378, 6.961, 19.792], [5.819, 1.238, 19.675], [2.332, 1.849, 21.969], [3.972, 6.835, 17.714], [7.584, 9.682, 23.072], [5.829, 3.282, 23.499], [5.831, 1.846, 21.974], [0.581, 4.433, 23.067], [7.58, 2.961, 21.685], [2.278, 4.434, 19.352], [2.333, 7.099, 21.969], [7.729, 5.485, 19.327], [4.09, 10.938, 21.486], [8.399, 1.116, 17.57], [2.333, 8.535, 23.494], [4.087, 5.689, 21.487], [4.082, 4.432, 23.069], [2.037, 9.726, 19.042], [7.683, 6.772, 17.757], [2.382, 3.391, 17.481], [7.583, 8.212, 21.683], [3.292, 1.524, 17.535], [7.295, 4.841, 13.938], [7.581, 5.685, 21.489], [0.609, 0.534, 19.455], [9.18, 8.145, 18.094], [2.418, 8.232, 17.738], [4.085, 8.213, 21.681], [9.33, 1.846, 21.972], [9.586, 9.711, 19.264], [9.301, 1.759, 19.843], [1.783, 2.644, 15.674], [5.829, 6.515, 19.702], [7.581, 10.936, 21.489], [5.826, 7.952, 17.83], [5.831, 5.723, 23.446], [0.619, 1.732, 17.833], [7.417, 9.003, 13.705], [9.294, 6.906, 19.811], [0.58, 10.938, 21.485], [9.334, 3.062, 17.972], [9.335, 8.534, 23.495], [3.906, 0.56, 19.168], [4.086, 9.683, 23.07], [0.58, 2.962, 21.678], [0.59, 5.615, 19.261], [5.866, 8.438, 16.025], [7.254, 9.185, 18.548], [3.176, 4.814, 15.974], [5.833, 7.096, 21.973], [4.082, 2.963, 21.68], [9.331, 7.097, 21.971], [5.832, 0.473, 23.448], [2.333, 0.475, 23.438], [5.597, 3.265, 15.604], [2.33, 3.285, 23.493], [9.56, 8.925, 16.22], [3.901, 5.65, 19.399], [2.325, 1.646, 19.945], [9.332, 3.284, 23.496], [4.377, 9.278, 18.371], [1.525, 0.95, 16.312], [7.583, 8.762, 11.125], [8.813, 2.518, 13.395], [0.693, 8.819, 15.06], [9.481, 4.42, 19.592], [7.511, 3.947, 18.12], [9.075, 5.415, 13.345], [6.094, 9.656, 14.71], [2.754, 6.049, 14.546], [1.924, 7.392, 15.442], [4.42, 10.074, 14.126], [4.401, 4.138, 18.035], [-0.014, 0.656, 15.19], [-0.057, 2.906, 14.354], [0.494, 4.346, 17.603], [6.355, 6.873, 12.483], [9.109, 2.91, 15.852], [8.887, 10.712, 15.983], [5.111, 4.89, 16.314], [1.868, 9.667, 16.348], [10.335, 4.842, 14.531]]}, "run_times": ["melt and quench of 2 cells with the learned potential PET-MAD, 64 runs (165 atoms): 2,039 to 6,008 s each on 4 vCPUs (AMD EPYC, Intel Xeon).", "r²SCAN relaxation, 128 runs (165 atoms): 120 to 684 s each on 16 vCPUs (AMD EPYC, Intel Xeon).", "HSE06 single point, 4 runs (165 atoms): 611 to 783 s each on 16 vCPUs (AMD EPYC)."]}